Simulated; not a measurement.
{"formula": "C4H7N3O3", "space_group": "P2_1/c", "property": "orbital make-up of the electronic states", "method": {"name": "r²SCAN+rVV10, with Löwdin's projections of the states", "program": "our DFT code", "known_error": "In our tests on 61 crystals, our DFT code and VASP agreed within 0.05 eV on a centre and 1 point on a share nine times in ten, but another choice of orbitals often changes a share by 10 to 60% of itself, and typically moves a centre by 0.1 eV, or by 0.3 for an early metal's d and 0.7 for a metal's p."}, "notes": ["Our DFT code projects the states on free atoms' orbitals, made orthogonal by Löwdin's method, and our own script averages over energy, so counts and shares are approximate.", "A shell's centre is the mean energy of the middle 80% of its filled states, over all its element's atoms, and its marks are the means around their 10% and 90% points. Its count includes its share of the bonds, so a formally empty shell has one too.", "Energies are from the valence-band top, and states are counted down to −12 eV. A shell may have gaps between its marks, so its centre is a mean and needn't be a level. Weight in a distant band can pull a mark far out, and the centre too.", "The shares of the highest filled and the lowest empty state are means over any states that are degenerate with them. Those within 0.3 eV can differ, since a flatter band nearby can outweigh that state.", "The rest of the states lies in shells that aren't named, such as most elements' outer s, or in no orbital, as between the atoms.", "The remaining notes are on the crystal's structure and ground state.", "In a crystal of molecules, the gap in r²SCAN+rVV10 was typically 35 to 45% narrower than by G₀W₀ in our tests."], "caution": "Some of these results are doubtful; see the notes after them.", "values": {"filled_shells": {"C 2p": {"electrons_per_atom": 2.8, "centre_eV": -5.15, "lower_mark_eV": -9.5, "upper_mark_eV": -0.8}, "H 1s": {"electrons_per_atom": 0.6, "centre_eV": -6.26, "lower_mark_eV": -10.1, "upper_mark_eV": -3.7}, "O 2p": {"electrons_per_atom": 4.5, "centre_eV": -2.83, "lower_mark_eV": -7.9, "upper_mark_eV": -0.3}, "N 2p": {"electrons_per_atom": 2.8, "centre_eV": -6.33, "lower_mark_eV": -10.1, "upper_mark_eV": -2.0}}, "shares_within_0.3_eV_of_the_valence_band_top_percent": {"O 2p": 90, "C 2p": 7, "N 2p": 2, "the rest": 1}, "shares_within_0.3_eV_of_the_conduction_band_bottom_percent": {"O 2p": 53, "N 2p": 37, "C 2p": 4, "H 1s": 1, "the rest": 5}, "shares_of_the_highest_filled_state_percent": {"O 2p": 95, "C 2p": 2, "N 2p": 1, "the rest": 1}, "shares_of_the_lowest_empty_state_percent": {"O 2p": 49, "N 2p": 35, "C 2p": 6, "H 1s": 3, "the rest": 7}}, "structure": {"cell": {"a": 8.811, "b": 9.797, "c": 6.895, "beta": 97.72}, "sites": [["C", "4e", 0.0963, 0.035, 0.2429], ["C", "4e", 0.1489, 0.2138, 0.7491], ["C", "4e", 0.268, 0.1333, 0.7134], ["C", "4e", 0.3351, 0.1521, 0.1795], ["H", "4e", 0.0198, 0.5622, 0.3204], ["H", "4e", 0.0372, 0.192, 0.7876], ["H", "4e", 0.0983, 0.0065, 0.3958], ["H", "4e", 0.1403, 0.5493, 0.6641], ["H", "4e", 0.2808, 0.0238, 0.7125], ["H", "4e", 0.3979, 0.062, 0.1496], ["H", "4e", 0.4858, 0.189, 0.6251], ["O", "4e", 0.1598, 0.7227, 0.0611], ["O", "4e", 0.3392, 0.6467, 0.4754], ["O", "4e", 0.3628, 0.6324, 0.9677], ["N", "4e", 0.1933, 0.1532, 0.227], ["N", "4e", 0.2862, 0.7374, 0.002], ["N", "4e", 0.382, 0.2193, 0.6706]], "relaxed_in": "r²SCAN+rVV10", "starting_structure": "a measured one from the Crystallography Open Database"}, "ground_state": {"method": "r²SCAN+rVV10", "program": "our DFT code", "energy_above_hull_meV_per_atom": 403, "magnetic_order": "none"}, "notes_on_the_results": {"notes": ["What a shell has below the lowest energy that is counted, as in the 2s bands of N, O and F, is left out, so its count can be short. That limit may run through a band here, so the marks and centres of H 1s and N 2p may depend on it.", "The remaining notes are on the crystal's structure and ground state.", "Its volume ends 7% smaller than in the measured structure from which it began. The calculation leaves out thermal and zero-point expansion."]}, "run_times": {"this_property": ["Our DFT code, r²SCAN+rVV10 single point with density of states (68 atoms, 36 k-points, 336-point k-mesh for the density of states): 69 s on 16 vCPUs (AMD EPYC)."]}}